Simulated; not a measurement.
{"formula": "CeP2O6F2", "space_group": "P-3m1", "property": "refractive index and optical absorption", "method": {"name": "r²SCAN+rVV10 by independent particles, moved to HSE06's gap, without excitons, local fields, phonons or spin–orbit coupling", "program": "dft", "known_error": "In our tests on 54 crystals with direct gaps over 1.2 eV, it missed the refractive index measured below the gap by 3% on average, while Abbe numbers were about a quarter too high, and absorption near the edge was often only half the measured."}, "notes": ["Local fields would lower the index and the absorption most for light polarised perpendicular to its layers. In our tests on four layered semiconductors, that index less the one within the layers was 0.2 to 0.6 too high, so a large birefringence may be half the real one, and a small one many times too small or of the wrong sign. r²SCAN+rVV10 misplaces the f levels of Ce, so the transitions from or to them are unreliable.", "The onsets share the error of HSE06's gap. In our three tests on gaps that end in an empty f level, HSE06 without spin–orbit coupling lay 0 to 1.1 eV above the measured optical gap.", "The remaining notes are on the crystal's structure and ground state.", "The gap in r²SCAN+rVV10 is typically 20 to 30% too narrow, by our tests."], "caution": "Some of these results are doubtful; see the notes after them.", "structure": {"cell": {"a": 5.784, "c": 5.218}, "sites": [["Ce", "1a", 0, 0, 0], ["P", "2d", "1/3", "2/3", 0.3077], ["O", "6i", 0.1875, 0.8125, 0.2318], ["F", "2d", "1/3", "2/3", 0.6057]], "relaxed_in": "r²SCAN+rVV10", "starting_structure": "a calculated one, made by putting other elements into a structure from the Materials Project or the Crystallography Open Database and relaxing it with the learned potential PET-OMat"}, "values": {"refractive_index_at_long_wavelengths": 1.75, "electronic_permittivity": 3.05, "refractive_index_at_589_nm": 1.81, "refractive_index_at_589_nm_by_polarisation": {"across c": 1.87, "along c": 1.69}, "birefringence_at_long_wavelengths": 0.142, "birefringence_at_589_nm": 0.177, "abbe_number": 13, "onset_of_direct_absorption_at_1_per_μm_eV": 3.29, "onset_above_band_gap_eV": 0.17, "onset_of_direct_absorption_at_10_per_μm_eV": 3.58, "direct_absorption_at_589_nm_per_μm": 0, "efficiency_of_an_ideal_solar_cell_0.5_μm_thick_by_direct_absorption_percent": 2.2}, "ground_state": {"method": "r²SCAN+rVV10", "program": "dft", "energy_above_hull_meV_per_atom": 0, "magnetic_order": "none"}, "notes_on_the_results": {"notes": ["Every transition is moved up by 1.54 eV, which makes the least direct gap 3.15 eV, as in HSE06. The band gap in HSE06 is 3.12 eV, and without phonons nothing is absorbed between the two.", "The transition across r²SCAN+rVV10's least direct gap, at Γ, is forbidden or nearly so: its Kane energy 2|p|²/m is under 0.01 eV. No transition at that point up to 3.0 eV higher has a mean Kane energy of 1 eV.", "Some polarisation reaches 1 per μm at 3.28 eV, and at 3.47 eV all of them do, a spread of 0.19 eV. By axis, it is first reached at 3.28 eV across c and 3.47 eV along c.", "Up to 10 eV, the mean ε₂, smoothed by 0.1 eV, has 5 peaks, of which the lowest in energy and the most prominent are 3.4 at 3.8 eV, 1.8 at 4.7 eV, 1.1 at 5.6 eV and 2.9 at 9.4 eV.", "Sunlight (AM1.5G) offers 1.3 mA/cm² above the band gap of 3.12 eV, of which a film 500 nm thick on a mirror, with no reflection at its front, absorbs 0.9. With only the radiative loss of a perfect absorber with that gap, a film's efficiency would be 2.2%.", "Spin–orbit coupling, which is left out, narrows the band gap by 0.09 eV, and may move the onsets by as much.", "The remaining notes are on the crystal's structure and ground state.", "The crystal's relaxation moved far from the starting structure."]}, "run_times": {"this_property": ["HSE06 single point with band energies (11 atoms, 80 k-points, bands at 4 k-points): 58 s on 16 vCPUs (AMD EPYC).", "r²SCAN+rVV10 single point with independent-particle optics (11 atoms, 150 k-points, 82 bands, k·p interpolation between the k-points): 27 s on 4 vCPUs (Intel Xeon).", "r²SCAN+rVV10 single point with independent-particle optics (11 atoms, 150 k-points, 1 k-point for the optics, 29 empty bands): 24 s on 4 vCPUs (Intel Xeon).", "Together these used 19 vCPU-minutes."]}}